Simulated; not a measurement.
{"formula": "Sr2PbNiO5", "space_group": "Cmc2_1", "property": "orbital make-up of the electronic states", "method": {"name": "r²SCAN+U (U = 2.4 eV on Ni), with Löwdin's projections of the states", "program": "our DFT code", "known_error": "In our tests on eleven compounds of Cr to Ni, VASP's U, which acts on other orbitals than our DFT code's, gave the d states 1 to 9 points more of the valence edge, in one made the lowest empty state another band's, and moved the d states' centre up by up to 0.4 eV and the anion's p down by up to 0.6 in the five where those were compared, while another choice of orbitals often changes a share by 10 to 60% of itself."}, "notes": ["Our DFT code projects the states on free atoms' orbitals, made orthogonal by Löwdin's method, and our own script averages over energy, so counts and shares are approximate.", "A shell's centre is the mean energy of the middle 80% of its filled states, over all its element's atoms, and its marks are the means around their 10% and 90% points. Its count includes its share of the bonds, so a formally empty shell has one too.", "What a shell has below the lowest energy that is counted, as in the 2s bands of N, O and F, is left out, so its count can be short.", "Energies are from the valence-band top, and states are counted down to −12 eV, or −17 for Pb 6s. A shell may have gaps between its marks, so its centre is a mean and needn't be a level. Weight in a distant band can pull a mark far out, and the centre too.", "The U lowers the filled states of the shell that it acts on and raises the empty ones, so these figures depend on its size.", "The shares of the highest filled and the lowest empty state are means over any states that are degenerate with them. Those within 0.3 eV can differ, since a flatter band nearby can outweigh that state.", "The rest of the states lies in shells that aren't named, such as most elements' outer s, or in no orbital, as between the atoms. Most metals' empty p shells aren't projected on, so their neighbours' counts and shares take in part of that weight.", "The empty d shell of Sr is projected on for the shares, and not for the counts.", "The d shell of Sr is wide enough to take in part of the neighbours' states, so its weight in the filled states can be too high.", "These states are calculated without spin–orbit coupling, which would split Pb 6p.", "The remaining notes are on the crystal's structure and ground state.", "In our tests on oxides of divalent Mn or Ni, the gap in r²SCAN with a U was mostly too narrow, by up to 1.8 eV.", "r²SCAN+U can choose the wrong magnetic order, or give one to a crystal that really has none."], "caution": "The crystal's structure or ground state is in some doubt; see the notes after the results.", "values": {"filled_shells": {"Pb 6s": {"electrons_per_atom": 1.0, "centre_eV": -7.6, "lower_mark_eV": -8.0, "upper_mark_eV": -6.2}, "Pb 6p": {"electrons_per_atom": 0.9, "centre_eV": -3.94, "lower_mark_eV": -4.8, "upper_mark_eV": -2.5}, "Ni 3d": {"electrons_per_atom": 8.2, "centre_eV": -3.25, "lower_mark_eV": -5.3, "upper_mark_eV": -0.9}, "O 2p": {"electrons_per_atom": 5.1, "centre_eV": -2.35, "lower_mark_eV": -4.6, "upper_mark_eV": -0.9}}, "shares_within_0.3_eV_of_the_valence_band_top_percent": {"O 2p": 59, "Ni 3d": 35, "Sr 4d": 3, "the rest": 3}, "shares_within_0.3_eV_of_the_conduction_band_bottom_percent": {"O 2p": 40, "Pb 6s": 22, "Sr 4d": 5, "Ni 3d": 5, "the rest": 28}, "shares_of_the_highest_filled_state_percent": {"O 2p": 63, "Ni 3d": 31, "Sr 4d": 3, "the rest": 3}, "shares_of_the_lowest_empty_state_percent": {"O 2p": 37, "Pb 6s": 20, "Sr 4d": 6, "Ni 3d": 5, "the rest": 32}}, "structure": {"cell": {"a": 3.39, "b": 13.767, "c": 11.051}, "sites": [["Sr", "4a", 0, 0.0894, 0], ["Sr", "4a", 0, 0.138, 0.3651], ["Pb", "4a", 0, 0.2134, 0.649], ["Ni", "4a", 0, 0.465, 0.2307], ["O", "4a", 0, 0.058, 0.6324], ["O", "4a", 0, 0.2737, 0.0137], ["O", "4a", 0, 0.3164, 0.277], ["O", "4a", 0, 0.3674, 0.679], ["O", "4a", 0, 0.4917, 0.8938]], "relaxed_in": "r²SCAN+U (U = 2.4 eV on Ni)", "starting_structure": "a calculated one from the Alexandria database"}, "ground_state": {"method": "r²SCAN+U", "program": "our DFT code", "energy_above_hull_meV_per_atom": 98, "magnetic_order": "antiferromagnetic"}, "notes_on_the_results": {"notes": ["The remaining notes are on the crystal's structure and ground state.", "The electrons with a U may settle in several states, and this is the lowest that a search found in this cell."]}, "run_times": {"this_property": ["Our DFT code, r²SCAN+U single point with density of states, 2 runs (36 atoms, 75 k-points, 360-point k-mesh for the density of states, spin-polarised): 9.7 to 11 min each on 16 vCPUs (Intel Xeon).", "Of these, the runs added for the analysis of the shells (methods run: r²SCAN+U) used 2.9 vCPU-hours.", "Of these, the runs added for the analysis of the band edges (methods run: r²SCAN+U) used 2.6 vCPU-hours.", "A calculation may also rest on runs that weren't added for it."]}}